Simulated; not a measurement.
{"formula": "La2Ir4GaSi3", "space_group": "P-4m2", "property": "orbital make-up of the electronic states", "method": {"name": "r²SCAN, with Löwdin's projections of the states", "program": "our DFT code", "known_error": "In our tests on 61 crystals, our DFT code and VASP agreed within 0.05 eV on a centre and 1 point on a share nine times in ten, but another choice of orbitals often changes a share by 10 to 60% of itself, and typically moves a centre by 0.1 eV, or by 0.3 for an early metal's d and 0.7 for a metal's p."}, "notes": ["Our DFT code projects the states on free atoms' orbitals, made orthogonal by Löwdin's method, and our own script averages over energy, so counts and shares are approximate.", "A shell's centre is the mean energy of the middle 80% of its filled states, over all its element's atoms, and its marks are the means around their 10% and 90% points. Its count includes its share of the bonds, so a formally empty shell has one too.", "Energies are from the Fermi level, and states are counted down to −12 eV, or −17 for La 5d, Ga 4s, Ga 4p and Si 3p. A shell may have gaps between its marks, so its centre is a mean and needn't be a level. Weight in a distant band can pull a mark far out, and the centre too.", "Densities of states are of both spins, and are converged to about 5%, except beside narrow peaks and in dips. Those at the Fermi level are averaged over about 0.1 eV, so beside a steep edge they take in its tail.", "The rest of the states lies in shells that aren't named, such as most elements' outer s, or in no orbital, as between the atoms. Most metals' empty p shells aren't projected on, so their neighbours' counts and shares take in part of that weight.", "The d shell of La is wide enough to take in part of the neighbours' states, so its weight in the filled states and at the Fermi level can be too high.", "The f shell of La is empty in the free atom, so its count is mixed in from other states, and its weight in the filled states and at the Fermi level depends much on the projection.", "These states are calculated without spin–orbit coupling, which would split Ir 5d."], "structure": {"cell": {"a": 4.204, "c": 10.094}, "sites": [["La", "2g", 0, 0.5, 0.2541], ["Ir", "1a", 0, 0, 0], ["Ir", "1b", 0.5, 0.5, 0], ["Ir", "2g", 0, 0.5, 0.6346], ["Ga", "1c", 0.5, 0.5, 0.5], ["Si", "1d", 0, 0, 0.5], ["Si", "2g", 0, 0.5, 0.8751]], "relaxed_in": "r²SCAN", "starting_structure": "a calculated one from the Alexandria database"}, "values": {"filled_shells": {"La 5d": {"electrons_per_atom": 2.2, "centre_eV": -3.07, "lower_mark_eV": -8.0, "upper_mark_eV": -0.3}, "La 4f": {"electrons_per_atom": 0.2, "centre_eV": -2.18, "lower_mark_eV": -5.3, "upper_mark_eV": -0.2}, "Ir 5d": {"electrons_per_atom": 8.1, "centre_eV": -3.2, "lower_mark_eV": -5.5, "upper_mark_eV": -1.5}, "Ga 4s": {"electrons_per_atom": 1.1, "centre_eV": -7.12, "lower_mark_eV": -9.9, "upper_mark_eV": -2.2}, "Ga 4p": {"electrons_per_atom": 2.1, "centre_eV": -4.03, "lower_mark_eV": -10.2, "upper_mark_eV": -0.4}, "Si 3p": {"electrons_per_atom": 2.7, "centre_eV": -4.09, "lower_mark_eV": -7.2, "upper_mark_eV": -0.8}}, "states_at_the_fermi_level_per_eV_per_atom": 0.58, "mean_states_per_eV_per_atom_in_ranges_from_the_fermi_level": {"−1.5 to 0 eV": 0.47, "−0.3 to 0 eV": 0.63, "0 to 0.3 eV": 0.49, "0 to 1.5 eV": 0.48}, "shares_at_the_fermi_level_percent": {"Ir 5d": 30, "La 5d": 26, "Si 3p": 21, "Ga 4p": 9, "La 4f": 3, "Ga 4s": 1, "the rest": 10}, "states_at_the_fermi_level_per_eV_per_atom_of_its_element": {"La 5d": 0.75, "La 4f": 0.1, "Ir 5d": 0.44, "Ga 4s": 0.042, "Ga 4p": 0.52, "Si 3p": 0.4}}, "ground_state": {"method": "r²SCAN", "program": "our DFT code", "energy_above_hull_meV_per_atom": 21, "magnetic_order": "none"}, "notes_on_the_results": {"notes": ["Within 1.5 eV of the Fermi level the density of states, per eV and atom and averaged over about 0.1 eV, is highest (0.65) at +1.00 eV. Within 1.5 eV of the Fermi level it is lowest (0.34) at the upper end of that range."]}, "run_times": {"this_property": ["Our DFT code, r²SCAN single point with density of states (10 atoms, 324 k-points, 1,792-point k-mesh for the density of states): 32 s on 16 vCPUs (AMD EPYC)."]}}